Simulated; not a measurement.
{"formula": "NaBrO3", "space_group": "P2_13", "property": "the elastic constants, and the bulk, shear and Young's moduli", "method": {"name": "small strains, starting from the crystal as relaxed in r²SCAN+D4", "program": "our DFT code", "run_in": "r²SCAN+D4", "as_run": ["Our DFT code strained the relaxed crystal, in r²SCAN+D4."], "in_general": "The cell is strained slightly along each independent direction, its atoms are relaxed, and the elastic constants are read from the stresses, in the ground state's own method and magnetic order. The moduli are Hill's means for a dense polycrystal at 0 K. They say how a perfect crystal gives at first, and nothing of when it yields or breaks. Our DFT code, VASP or ABINIT gives the forces and stresses, and our own scripts fit the constants to them. Outside our DFT code they also relax the atoms, and they correct VASP's stress for its cutoff."}, "notes": ["Our DFT code strained the relaxed crystal, in r²SCAN+D4."], "values": {"bulk_modulus_in_GPa": 35, "shear_modulus_in_GPa": 20, "Young's_modulus_in_GPa": 50}, "structure": {"cell": {"a": 6.633}, "sites": [["Na", "4a", 0.0775, 0.0775, 0.0775], ["Br", "4a", 0.4033, 0.4033, 0.4033], ["O", "12b", 0.0057, 0.2156, 0.401]], "relaxed_in": "r²SCAN+D4", "starting_structure": "a measured one from the Crystallography Open Database"}, "notes_on_the_results": {"notes": ["Elastic constants in GPa (atoms relaxed under strains of about 1%): C₁₁ = 66.7, C₁₂ = 18.7, C₄₄ = 17.3.", "A polycrystal, by Hill's mean: bulk modulus 34.7 GPa, shear modulus 19.8 GPa, Young's modulus 49.8 GPa, Poisson's ratio 0.26.", "A scan of these strained cells with the program dftd4 found no sharp step in D4."]}, "run_times": {"this_calculation": ["Our DFT code, r²SCAN+D4 relaxation in a fixed cell for the elastic constants, 2 runs (20 atoms, 54 k-points): 30 s (6 steps) and 42 s (7 steps) on 16 vCPUs (AMD EPYC).", "Our DFT code, r²SCAN+D4 relaxation in a fixed cell for the elastic constants (20 atoms, 54 k-points, 1 step): 9 s on 4 vCPUs (AMD EPYC).", "dftd4, D4 dispersion coefficients under strain (20 atoms): 1 s on 4 vCPUs (AMD EPYC).", "Together these used 20 vCPU-minutes."]}}